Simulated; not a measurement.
{"formula": "Ba2CuO3", "space_group": "Immm", "property": "band gap and magnetic moments under pressure", "method": {"name": "r²SCAN, from cells of slightly less and more volume with the shape and atoms relaxed, at 0 K", "program": "dft", "known_error": "In our tests of r²SCAN on nine mostly stiff crystals without moments, the gap's dE/d ln V was on average 1.0 eV from the measured one and its dE/dP 7 meV per GPa, though a soft crystal's error per GPa can be many times that, and those tests say nothing of a magnet's slopes."}, "notes": ["The remaining notes are on the crystal's structure and ground state.", "r²SCAN can choose the wrong magnetic order, or give one to a crystal that really has none."], "caution": "Some of these results are doubtful; see the notes after them.", "values": {"gap_slope_with_pressure_meV_per_GPa": -2.0, "gap_slope_with_log_volume_eV": 0.18, "least_direct_gap_slope_with_log_volume_eV": -0.18, "log_moment_slope_with_log_volume": 0.09, "hydrostatic_bulk_modulus_GPa": 91.2}, "structure": {"cell": {"a": 3.802, "b": 4.105, "c": 13.09}, "sites": [["Ba", "4i", 0, 0, 0.3544], ["Cu", "2a", 0, 0, 0], ["O", "2d", 0.5, 0, 0.5], ["O", "4i", 0, 0, 0.1469]], "relaxed_in": "r²SCAN", "starting_structure": "a calculated one from the Materials Project"}, "ground_state": {"method": "r²SCAN", "program": "dft", "energy_above_hull_meV_per_atom": 0, "band_gap_eV": 0.94, "magnetic_order": "antiferromagnetic"}, "notes_on_the_results": {"notes": ["With 2% less and more volume (steps of 0.02 in ln V), and the shape and atoms relaxed, in the same magnetic order, the pressure changes by +1.91 and −1.73 GPa, which is a bulk modulus of 91.2 GPa. Each 1% of volume changes a by 0.39%, b by 0.33% and c by 0.28%.", "The r²SCAN gap changes by −4 meV when squeezed and by +3 meV when stretched, so dE/d ln V is 0.18 eV and dE/dP is −2.0 meV per GPa.", "The least direct gap changes by +3 meV when squeezed and by −4 meV when stretched, so its dE/d ln V is −0.18 eV and its dE/dP is 1.9 meV per GPa.", "The integral of the spin density's size, which is 0.11 μB per atom, changes by −0.24% when squeezed and by +0.11% when stretched, so d ln m/d ln V is 0.09.", "A slope of under 1 eV in the volume is within the method's error, so even its sign is unsure.", "The remaining notes are on the crystal's structure and ground state.", "Without a U, the gap in r²SCAN of a compound with moments on an open d shell can be several times too narrow."]}, "run_times": {"this_property": ["r²SCAN relaxation in a fixed cell, 7 runs (12 atoms, 200 k-points, spin-polarised): from 38 s (1 step) to 1.8 min (4 steps) on 16 vCPUs, summing to 7.7 min.", "r²SCAN single point with band energies, 3 runs (12 atoms, 200 k-points, spin-polarised): from 16 s (bands at 62 k-points) to 19 s (bands at 66 k-points) on 16 vCPUs (AMD EPYC), summing to 54 s.", "Together these used 2.3 vCPU-hours."]}}